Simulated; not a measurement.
{"formula": "YCl3", "space_group": "C2/m", "property": "an error bar on a formation energy", "method": {"name": "BEEF-vdW's ensemble, starting from the crystal as relaxed in r²SCAN+rVV10", "program": "VASP 6.6.1", "settings": {"compare": "elements"}, "run_in": "BEEF-vdW", "as_run": ["Energies in BEEF-vdW, by VASP. Each spread is one standard deviation over its ensemble of functionals, with the structures and densities held.", "The crystal was relaxed again in BEEF-vdW, and its volume grew by 9.3%."], "by_quantity": ["formation energy: BEEF-vdW, with its ensemble's spread"], "in_general": "The crystal, its elements and competing phases are relaxed in BEEF-vdW, which has an ensemble of variants (Wellendorff et al., 2012). All variants are GGAs with the same dispersion, so their spread misses shared errors. Of our 124 nonmagnetic compounds, 65% had a measured enthalpy within one spread. BEEF-vdW's formation enthalpies averaged 0.18 eV per atom too shallow for insulators, 0.12 for carbides, nitrides and borides, and about right for intermetallics. VASP gives the energies, their parts, forces and stresses, and ASE makes the ensemble's members from the parts. Our own scripts step the structures to their minima, take differences between phases, and work out the members' spread and shares."}, "notes": ["Energies in BEEF-vdW, by VASP. Each spread is one standard deviation over its ensemble of functionals, with the structures and densities held.", "It wasn't set against any competing phase."], "caution": "Some of these results are doubtful; see the notes after them.", "values": {"formation_energy_in_BEEF-vdW_in_eV_per_atom": "-2.478 (relaxed again to a volume 9% larger than its ground state's)", "spread_of_the_formation_energy_over_BEEF-vdW's_ensemble_in_eV_per_atom": "0.201 (relaxed again to a volume 9% larger than its ground state's)"}, "structure": {"cell": {"a": 6.855, "b": 11.826, "c": 6.332, "beta": 110.98}, "sites": [["Y", "4g", 0, 0.1663, 0], ["Cl", "4i", 0.22, 0, 0.2527], ["Cl", "8j", 0.2408, 0.178, 0.755]], "relaxed_in": "r²SCAN+rVV10", "starting_structure": "a measured one from the Crystallography Open Database"}, "notes_on_the_results": {"notes": ["The crystal was relaxed again in BEEF-vdW, and its volume grew by 9.3%.", "Formation energy: −2.478 eV per atom, with a spread of 0.201, from hcp Y (space group P6_3/mmc) and Cl₂ molecules.", "In BEEF-vdW the crystal relaxed again to a volume 9% larger than its ground state's. So a difference from a value for the ground state's structure may be partly the structure's."], "on_the_method": {"uncertainty_of_the_calculation": {"formation energy": "0.2 eV per atom"}}}, "run_times": {"this_calculation": ["VASP, BEEF-vdW single point (8 atoms, 3×3×3 k-mesh, light settings): 28 s on 16 vCPUs (Intel Xeon).", "The learned potential PET-OMat, finite-difference Hessian to precondition DFT's relaxation, 2 runs (8 atoms): 9 to 12 s each on 4 vCPUs (AMD EPYC).", "VASP, BEEF-vdW relaxation, 2 runs (8 atoms): 3.2 min (3×3×3 k-mesh, 7 steps) and 3.6 min (100 k-points, 3 steps) on 16 vCPUs (AMD EPYC).", "VASP, BEEF-vdW single point with its error ensemble, 3 runs: from 35 s (2 atoms, 2,250 k-points) to 2.6 min (2 atoms, 1 k-point) on 16 vCPUs, summing to 4.6 min.", "Together these used 3.2 vCPU-hours."]}}